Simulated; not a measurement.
{"formula": "Ag4Au3Sn2", "space_group": "C2/m", "property": "electric field gradients and quadrupole couplings", "method": {"name": "r²SCAN", "program": "dft", "known_error": "These runs use's own PAW data, which differ from the ground state's."}, "notes": ["The gradients are for atoms at rest. Vzz is the tensor's principal value of largest size. A coupling is the size of eQVzz/h, for the isotope's tabulated quadrupole moment Q (Stone, IAEA, INDC(NDS)-0833, 2021). A site's number counts its element's sites in the structure's order.", "Spin–orbit coupling is left out, which can move the gradients at and beside Au and Sn. In our tests it moved some heavy elements' by next to nothing, and Bi's in Bi₂Se₃ by over half."], "caution": "Some of these results are doubtful; see the notes after them.", "values": {"sites": {"Ag1": {"Vzz_1e21_V_per_m2": 1.48, "asymmetry": 0.01}, "Ag2": {"Vzz_1e21_V_per_m2": 0.21, "asymmetry": 0.19}, "Au1": {"Vzz_1e21_V_per_m2": -6.83, "asymmetry": 0.41, "Vzz_axis": "at 90° to its shortest bond (to Sn)", "isotope": "197Au", "quadrupole_coupling_size_MHz": 90.4, "highest_NQR_line_MHz": 46.4}, "Au2": {"Vzz_1e21_V_per_m2": -4.42, "asymmetry": 0.53, "Vzz_axis": "along a", "isotope": "197Au", "quadrupole_coupling_size_MHz": 58.5, "highest_NQR_line_MHz": 30.6}, "Sn": {"Vzz_1e21_V_per_m2": 1.02, "asymmetry": 0.38}}}, "structure": {"cell": {"a": 9.656, "b": 4.216, "c": 8.939, "beta": 112.28}, "sites": [["Ag", "4i", 0.005, 0, 0.6661], ["Ag", "4i", 0.3307, 0, 0.1105], ["Au", "2a", 0, 0, 0], ["Au", "4i", 0.3366, 0, 0.4454], ["Sn", "4i", 0.3355, 0, 0.7728]], "relaxed_in": "r²SCAN", "starting_structure": "a calculated one from the Alexandria database"}, "ground_state": {"method": "r²SCAN", "program": "dft", "energy_above_hull_meV_per_atom": 63, "magnetic_order": "none"}, "notes_on_the_results": {"notes": ["By Löwdin's projections in the DFT code, Au1's d orbitals hold 9.72 electrons, and dxy + dx²−y² − (dxz + dyz)/2 − dz² is −0.06, with z along the axis of Vzz; Au2's d orbitals hold 9.74 electrons, and dxy + dx²−y² − (dxz + dyz)/2 − dz² is −0.03, with z along the axis of Vzz. These counts move charge from anions to cations, so they compare only between sites with like neighbours, and to about 0.03 electron. A positive imbalance makes Vzz more positive, but uneven p orbitals, which aren't counted, often outweigh it.", "The gradient at Au1 and Au2 is less sure than the known error says. Those of linear gold(I) were 11 to 38% too small, and those of square-planar gold(III) up to 1.9 mm/s off, most of all where the measured one is near zero.", "At Ag1, Ag2 and Sn, a coarser mesh of k-points may change the gradient by up to a quarter, or by 0.04 × 10²¹ V/m² where it is small."]}, "run_times": {"this_property": ["r²SCAN single point with electric field gradients (9 atoms, 2,560 k-points): 59 s on 16 vCPUs (Intel Xeon).", "r²SCAN single point with electric field gradients on a coarser k-mesh as a check (9 atoms, 1,152 k-points): 2.3 min on 4 vCPUs (Intel Xeon).", "r²SCAN single point (9 atoms, 576 k-points): 22 s on 16 vCPUs (AMD EPYC).", "Together these used 31 vCPU-minutes."]}}